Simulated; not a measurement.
{"formula": "TlBaCrCl6", "space_group": "P-31c", "property": "electric field gradients and quadrupole couplings", "method": {"name": "r²SCAN+U+rVV10 (U = 1 eV on Cr)", "program": "dft", "known_error": "In our tests on 74 crystals, none a known magnet or with a U, 83 quadrupole couplings lay typically 10% from the measured ones, but small ones can be far off, and in four salts with nearly degenerate d orbitals Fe's Mössbauer splittings were mostly 1.6 to 3 times too large."}, "notes": ["The gradients are for atoms at rest. Vzz is the tensor's principal value of largest size. A coupling is the size of eQVzz/h, for the isotope's tabulated quadrupole moment Q (Stone, IAEA, INDC(NDS)-0833, 2021).", "Spin–orbit coupling is left out, which can move the gradients at and beside Tl. In our tests it moved some heavy elements' by next to nothing, and Bi's in Bi₂Se₃ by over half.", "We haven't compared a gradient at Tl with measurement, so the known error doesn't cover it.", "The gradients are those of the magnetic state, whose order, uneven filling of the orbitals or slight distortion can give a site a gradient or an asymmetry that the structure's symmetry forbids. Where it makes a site's atoms differ, the largest is given. An NQR line leaves out the hyperfine field of that order, which would split it.", "The remaining notes are on the crystal's structure and ground state.", "In our tests on five chlorides and bromides, the gap in r²SCAN with a U was up to 1.5 eV too narrow.", "r²SCAN+U+rVV10 can choose the wrong magnetic order, or give one to a crystal that really has none."], "caution": "The crystal's structure or ground state is in some doubt; see the notes after the results.", "values": {"sites": {"Tl": {"Vzz_1e21_V_per_m2": 4.8, "asymmetry": 0.0}, "Ba": {"Vzz_1e21_V_per_m2": 9.61, "asymmetry": 0.0, "isotope": "137Ba", "quadrupole_coupling_size_MHz": 54.9, "highest_NQR_line_MHz": 27.4}, "Cr": {"Vzz_1e21_V_per_m2": -0.097, "asymmetry": 0.0, "isotope": "53Cr", "quadrupole_coupling_size_MHz": 0.352, "highest_NQR_line_MHz": 0.176}, "Cl": {"Vzz_1e21_V_per_m2": 11.5, "asymmetry": 0.34, "Vzz_axis": "towards a neighbouring Cr", "isotope": "35Cl", "quadrupole_coupling_size_MHz": 22.6, "highest_NQR_line_MHz": 11.5}}}, "structure": {"cell": {"a": 7.378, "c": 11.337}, "sites": [["Tl", "2b", 0, 0, 0], ["Ba", "2c", "1/3", "2/3", 0.25], ["Cr", "2d", "2/3", "1/3", 0.25], ["Cl", "12i", 0.0714, 0.4057, 0.6292]], "relaxed_in": "r²SCAN+U+rVV10 (U = 1 eV on Cr)", "starting_structure": "a calculated one from the Alexandria database"}, "ground_state": {"method": "r²SCAN+U+rVV10", "program": "dft", "energy_above_hull_meV_per_atom": 97, "magnetic_order": "ferromagnetic", "kind_of_order_is_decided_in_this_method": false}, "notes_on_the_results": {"notes": ["By Löwdin's projections, Cl's p orbital along the axis of Vzz holds 1.70 electrons, and the two across it 1.88 each on average. These counts move charge from anions to cations, so they compare only between sites with like neighbours, and to about 0.03 electron. In our tests an imbalance of under 0.2 electron followed the gradient poorly.", "The remaining notes are on the crystal's structure and ground state.", "The magnetic order is undecided, since the lowest states are too close to rank with confidence. The spins lie 7.1 Å or more apart and hardly couple, so they would be paramagnetic at all but the lowest temperatures.", "The gap depends on the order: in r²SCAN+U+rVV10 and on the same k-points, another state, with opposed spins and no net moment, has a gap that is 0.10 eV wider."]}, "run_times": {"this_property": ["r²SCAN+U+rVV10 single point with electric field gradients (18 atoms, 96 k-points, spin-polarised): 30 s on 16 vCPUs (Intel Xeon).", "r²SCAN+U+rVV10 single point (18 atoms, 96 k-points, spin-polarised): 49 s on 16 vCPUs (Intel Xeon).", "Together these used 21 vCPU-minutes."]}}